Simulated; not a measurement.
{"formula": "Na2CdUSe4", "space_group": "P2/m", "property": "band gap", "method": {"name": "HSE06, without phonons or spin–orbit coupling", "program": "dft", "known_error": "We have no test on such magnets, and in our tests on four magnetic dioxides of actinides HSE06 missed the measured gap by 0.3 eV on average."}, "notes": ["The least direct gap is taken within one spin.", "HSE06's band edges were sought on its k-mesh, at points where the ground state's bands lie at or near their edges, and where its own levels pointed to a narrower gap. So a place that symmetry doesn't fix is usually taken from those bands, and is only rough.", "HSE06 with spin–orbit coupling isn't set up here for magnets.", "Spin–orbit coupling, which is left out, splits a partly filled f shell, and may change this gap markedly.", "Coordinates of k are in the reciprocal axes of the conventional cell.", "The remaining notes are on the crystal's structure and ground state.", "A partly filled 5f shell has several states in r²SCAN, and a calculation can end in one that is up to 0.1 eV per atom above the lowest, with another gap and another ranking of the magnetic orders.", "The ground state's moments on uranium are the spins alone, without the orbital moments that spin–orbit coupling brings. The real moments on uranium, and their order, may be quite different, or they may vanish.", "r²SCAN puts the filled 5f levels of uranium too high and the empty ones too low, so the real gap may be much wider than r²SCAN's.", "r²SCAN+rVV10 can choose the wrong magnetic order, or give one to a crystal that really has none."], "caution": "The crystal's structure or ground state is in some doubt; see the notes after the results.", "structure": {"cell": {"a": 6.972, "b": 4.145, "c": 7.307, "beta": 109.44}, "sites": [["Na", "1a", 0, 0, 0], ["Na", "1e", 0.5, 0.5, 0], ["Cd", "1f", 0, 0.5, 0.5], ["U", "1g", 0.5, 0, 0.5], ["Se", "2m", 0.2437, 0, 0.7266], ["Se", "2n", 0.2593, 0.5, 0.2611]], "relaxed_in": "r²SCAN+rVV10", "starting_structure": "a calculated one from the Alexandria database"}, "values": {"band_gap_eV": 2.32, "gap_type": "indirect", "valence_top_at": "near k = (0.33, 0.2, 0.33)", "conduction_bottom_at": "zone-boundary point k = (0.5, 0.5, 0)", "least_direct_gap_eV": 2.41, "least_direct_gap_at": "zone-boundary point k = (0, 0.5, 0)", "band_gap_with_spin_orbit_eV": null}, "ground_state": {"method": "r²SCAN+rVV10", "program": "dft", "energy_above_hull_meV_per_atom": 30, "band_gap_eV": 0.49, "magnetic_order": "ferromagnetic", "kind_of_order_is_decided_in_this_method": false}, "notes_on_the_results": {"notes": ["Both edges belong to the majority spin.", "The remaining notes are on the crystal's structure and ground state.", "The magnetic order is undecided, since the runs disagree on how the lowest states rank."]}, "run_times": {"this_property": ["HSE06 single point with band energies, 3 runs (8 atoms, 45 k-points, spin-polarised): from 5.5 min (bands at 1 k-point) to 20 min (bands at 9 k-points) on 16 vCPUs (Intel Xeon), summing to 33 min.", "PBEsol+U single point, 3 runs (8 atoms, 18 k-points, spin-polarised): 12 to 96 s each on 4 vCPUs (Intel Xeon), summing to 2.5 min.", "PBEsol+U search for the lowest filling of the orbitals (8 atoms, 18 k-points, spin-polarised, light settings): 4.8 min on 4 vCPUs (Intel Xeon).", "Together these used 9.2 vCPU-hours."]}}